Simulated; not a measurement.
{"formula": "Na3OsO5", "space_group": "P3_121", "property": "a calculation that gave no result", "of": {"calculation": "the dielectric response"}, "method": {"name": "the dielectric response, for the crystal as relaxed in r²SCAN", "program": "dft"}, "notes": ["Perturbation theory here doesn't take r²SCAN with spin. So this calculation moves atoms for the vibrations and the Born charges, and takes the electronic permittivity from HSE06, or failing that from PBEsol. It also repeats the whole in PBEsol, for comparison.", "The remaining notes are on the crystal's structure and ground state.", "The magnetic orders were compared without spin–orbit coupling, which is strong on Os, and can change which is lowest.", "r²SCAN can choose the wrong magnetic order, or give one to a crystal that really has none."], "caution": "The crystal's structure or ground state is in some doubt; see the notes after the results.", "structure": {"cell": {"a": 5.514, "c": 13.358}, "sites": [["Na", "3a", 0.2721, 0, "1/3"], ["Na", "6c", 0.0964, 0.3843, 0.919], ["Os", "3b", 0.3903, 0, "5/6"], ["O", "3b", 0.7084, 0, "5/6"], ["O", "6c", 0.1622, 0.8395, 0.9403], ["O", "6c", 0.1712, 0.6601, 0.7688]], "relaxed_in": "r²SCAN", "starting_structure": "a calculated one from the Materials Project"}, "ground_state": {"method": "r²SCAN", "program": "dft", "energy_above_hull_meV_per_atom": 0, "magnetic_order": "antiferromagnetic"}, "notes_on_the_results": {"notes": ["It was stopped before it finished.", "The remaining notes are on the crystal's structure and ground state.", "Without a U, the gap in r²SCAN of a compound with moments on an open d shell can be several times too narrow."]}, "run_times": {"this_calculation": ["r²SCAN finite-difference Γ-point phonons with their ground state, unfinished (54 atoms, 98 k-points, spin-polarised): 7.3 h on 16 vCPUs (Intel Xeon)."]}}